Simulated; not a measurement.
{"series": "β-Hydride elimination from NEtMe in M(NEtMe)4, in the gas", "what_changes": "the central atom, M", "about": "These values are gathered from the members' own records, and the series may have further members that aren't given here. A pair of members is compared in the methods that have both. The methods disagree on it if two put it in opposite orders, each by more than any stated margin, and it's otherwise too close to tell if one is within that margin. Signs are counted likewise. A percentage is null where the mean size is within the margin. Agreement between methods doesn't show that they're right.", "quantities": [{"quantity": "the reaction's enthalpy at 298 K, in kJ/mol", "methods_and_checks": ["Single points, in Gaussian bases, on PBE0-D3(BJ) structures, with shared vibrational and spin–orbit terms. CCSD(T) is in a triple-zeta basis, with MP2's correction to quadruple zeta. A member may never have been made. The check that follows covers only the members that are marked as within it. On 16 measured enthalpies of reductive elimination (of H2, CH4, SiH4 or a halogen, mostly from groups 13 and 14), ωB97M-V is off by a mean of 11 kJ/mol (3.7%), and passes the marks that were set beforehand."], "members": [{"member": "Ti(NEtMe)4", "ωB97M-V": 164.7, "PBE0-D3(BJ)": 178.4, "r²SCAN-D4": 173.7, "ωB97M(2)": 171.3}, {"member": "Zr(NEtMe)4", "ωB97M-V": 161.1, "PBE0-D3(BJ)": 170.9, "r²SCAN-D4": 164.6, "ωB97M(2)": 164.1}, {"member": "Hf(NEtMe)4", "ωB97M-V": 164.9, "PBE0-D3(BJ)": 172.9, "r²SCAN-D4": 165.5, "ωB97M(2)": 169.1}, {"member": "V(NEtMe)4", "ωB97M-V": 168.5, "PBE0-D3(BJ)": 181.6, "r²SCAN-D4": 177.8, "ωB97M(2)": 177.9}, {"member": "Mo(NEtMe)4", "note": "The methods disagree on the spin of MoH(NEtMe)3: the singlet is lower in ωB97M(2). Every value is for the triplet.", "ωB97M-V": 151.6, "PBE0-D3(BJ)": 154.6, "r²SCAN-D4": 142.8, "ωB97M(2)": 172.6}, {"member": "Si(NEtMe)4", "ωB97M-V": 152.8, "PBE0-D3(BJ)": 153.4, "r²SCAN-D4": 145.8, "ωB97M(2)": 148.7}, {"member": "Ge(NEtMe)4", "ωB97M-V": 105.5, "PBE0-D3(BJ)": 106.3, "r²SCAN-D4": 97.7, "ωB97M(2)": 103.1}, {"member": "Sn(NEtMe)4", "ωB97M-V": 80.0, "PBE0-D3(BJ)": 82.9, "r²SCAN-D4": 76.4, "ωB97M(2)": 81.1}, {"member": "Pb(NEtMe)4", "ωB97M-V": 51.7, "PBE0-D3(BJ)": 59.8, "r²SCAN-D4": 57.7, "ωB97M(2)": 59.1}], "agreement": {"margin": 4.0, "all methods": {"on_each_member's_sign": {"agree": 9, "disagree": 0}, "on_each_pair's_order": {"agree": 27, "disagree": 1, "too_close_to_tell": 8}}, "PBE0-D3(BJ) against ωB97M-V": {"on_each_member's_sign": {"agree": 9, "disagree": 0}, "on_each_pair's_order": {"agree": 30, "disagree": 0, "too_close_to_tell": 6}, "mean_difference": 6.67, "mean_absolute_difference_as_percent_of_the_mean_size": 5.0, "mean_absolute_difference_in_changes_between_members_as_percent_of_their_mean_size": 12.7}, "r²SCAN-D4 against ωB97M-V": {"on_each_member's_sign": {"agree": 9, "disagree": 0}, "on_each_pair's_order": {"agree": 30, "disagree": 0, "too_close_to_tell": 6}, "mean_difference": 0.133, "mean_absolute_difference_as_percent_of_the_mean_size": 4.6, "mean_absolute_difference_in_changes_between_members_as_percent_of_their_mean_size": 18.3}, "ωB97M(2) against ωB97M-V": {"on_each_member's_sign": {"agree": 9, "disagree": 0}, "on_each_pair's_order": {"agree": 27, "disagree": 1, "too_close_to_tell": 8}, "mean_difference": 5.13, "mean_absolute_difference_as_percent_of_the_mean_size": 4.9, "mean_absolute_difference_in_changes_between_members_as_percent_of_their_mean_size": 17.9}}}, {"quantity": "the saddle point's enthalpy over the separate reactants at 298 K, in kJ/mol", "methods_and_checks": ["Single points, in Gaussian bases, on PBE0-D3(BJ) structures, with shared vibrational and spin–orbit terms. CCSD(T) is in a triple-zeta basis, with MP2's correction to quadruple zeta. A member may never have been made. The check that follows covers only the members that are marked as within it. A check on 9 measured activation energies (of β-hydride elimination from alkyls of B, Al and Ga, and of the decay of SiH4, Si2H6 and GeH4) missed its marks, as only 5 gave a saddle in PBE0. With ωB97M-V added for such saddles, 9 of the same cases give one, and ωB97M-V is off by a mean of 10 kJ/mol (6.3%), and most on Si2H6, whose saddle lies under its products. Its changes between like molecules are 83% off, and too few are clear for a verdict."], "members": [{"member": "Ti(NEtMe)4", "ωB97M-V": 177.8, "PBE0-D3(BJ)": 187.4, "r²SCAN-D4": 178.7, "ωB97M(2)": 177.4}, {"member": "Zr(NEtMe)4", "note": "In enthalpy the saddle lies below the separate products, so parting those takes more than this barrier.", "ωB97M-V": 151.3, "PBE0-D3(BJ)": 158.8, "r²SCAN-D4": 150.7, "ωB97M(2)": 153.2}, {"member": "Hf(NEtMe)4", "note": "In enthalpy the saddle lies below the separate products, so parting those takes more than this barrier.", "ωB97M-V": 160.2, "PBE0-D3(BJ)": 168.2, "r²SCAN-D4": 160.2, "ωB97M(2)": 163.0}, {"member": "V(NEtMe)4", "ωB97M-V": 192.8, "PBE0-D3(BJ)": 203.9, "r²SCAN-D4": 192.3, "ωB97M(2)": 188.3}, {"member": "Mo(NEtMe)4", "note": "The saddle is a singlet, and leads to products of that spin or to their complex. Reaching the triplet product needs a change of spin, and a saddle in that spin may lie lower. In enthalpy the saddle lies below the separate products, so parting those takes more than this barrier. The methods disagree on the spin of MoH(NEtMe)3: the singlet is lower in ωB97M(2). Every value is for the triplet.", "ωB97M-V": 115.8, "PBE0-D3(BJ)": 107.3, "r²SCAN-D4": 79.2, "ωB97M(2)": 96.8}, {"member": "Si(NEtMe)4", "ωB97M-V": 319.8, "PBE0-D3(BJ)": 309.4, "r²SCAN-D4": 296.5, "ωB97M(2)": 318.9}, {"member": "Ge(NEtMe)4", "ωB97M-V": 293.4, "PBE0-D3(BJ)": 281.2, "r²SCAN-D4": 265.8, "ωB97M(2)": 292.8}, {"member": "Sn(NEtMe)4", "ωB97M-V": 219.0, "PBE0-D3(BJ)": 209.4, "r²SCAN-D4": 192.7, "ωB97M(2)": 218.5}], "agreement": {"margin": 4.0, "all methods": {"on_each_member's_sign": {"agree": 8, "disagree": 0}, "on_each_pair's_order": {"agree": 27, "disagree": 0, "too_close_to_tell": 1}}, "PBE0-D3(BJ) against ωB97M-V": {"on_each_member's_sign": {"agree": 8, "disagree": 0}, "on_each_pair's_order": {"agree": 28, "disagree": 0}, "mean_difference": -0.563, "mean_absolute_difference_as_percent_of_the_mean_size": 4.7, "mean_absolute_difference_in_changes_between_members_as_percent_of_their_mean_size": 14.2}, "r²SCAN-D4 against ωB97M-V": {"on_each_member's_sign": {"agree": 8, "disagree": 0}, "on_each_pair's_order": {"agree": 27, "disagree": 0, "too_close_to_tell": 1}, "mean_difference": -14.3, "mean_absolute_difference_as_percent_of_the_mean_size": 7.1, "mean_absolute_difference_in_changes_between_members_as_percent_of_their_mean_size": 21.5}, "ωB97M(2) against ωB97M-V": {"on_each_member's_sign": {"agree": 8, "disagree": 0}, "on_each_pair's_order": {"agree": 28, "disagree": 0}, "mean_difference": -2.65, "mean_absolute_difference_as_percent_of_the_mean_size": 1.9, "mean_absolute_difference_in_changes_between_members_as_percent_of_their_mean_size": 8.0}}}]}